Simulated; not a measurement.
{"formula": "In2AlSb3", "space_group": "I-4m2", "property": "point defect", "of": {"defect": "In on Al's site"}, "method": {"name": "DD-RSH-CAM supercell at one k-point, with the atoms held where r²SCAN+rVV10 left them after a search in PBEsol, and corrected for its size", "program": "VASP 6.6.1, with our DFT code for the band gap and the permittivities, and pydefect 0.10.1 for the correction", "known_error": "This sort of defect wasn't checked systematically, but donors' levels deeper than 0.1 eV were 0.4 eV from measured ones on average, and anion vacancies' 0.2 eV."}, "notes": ["Charges from +2 to −2 were calculated, in a supercell of 54 atoms whose images lie 13.6 Å apart. There, at one mean-value k-point, away from Γ, VASP relaxed twelve defect structures with PBEsol, and then, with r²SCAN+rVV10, the best at each charge that the defect held. A relaxation stops, often at its first step in the second functional, once it is predicted to gain under 4 meV more in the first or 8 meV in the second, and that gain is counted. One that runs out of steps may have up to 50 meV left. The size correction (after Kumagai and Oba) uses a static permittivity of 14.4 to 14.7 by axis.", "An electron that might trap itself beside it wasn't sought. Only the nearest neighbours are listed, so longer bonds may be left out.", "The remaining notes are on the crystal's structure and ground state.", "Without spin–orbit coupling, a narrow gap in r²SCAN+rVV10 of a compound of Sb, Te, Hg or Tl can be too wide as well as too narrow.", "With spin–orbit coupling a gap in r²SCAN+rVV10 is usually too narrow, so it needn't be nearer the real one than the gap without."], "values": {"host_band_gap_eV": 1.03, "stable_charges": [0], "transition_levels": []}, "structure": {"cell": {"a": 4.519, "c": 19.214}, "sites": [["In", "4e", 0, 0, 0.3365], ["Al", "2a", 0, 0, 0], ["Sb", "2c", 0, 0.5, 0.25], ["Sb", "4f", 0, 0.5, 0.5762]], "relaxed_in": "r²SCAN+rVV10", "starting_structure": "a calculated one, made by putting other elements into a structure from the Materials Project or the Crystallography Open Database and relaxing it with the learned potential PET-OMat"}, "ground_state": {"method": "r²SCAN+rVV10", "program": "our DFT code", "energy_above_hull_meV_per_atom": 8, "magnetic_order": "none"}, "notes_on_the_results": {"notes": ["VASP then ran DD-RSH-CAM on one of the defect's structures and on the perfect cell, with the atoms held. Those are the states that were stable in r²SCAN or might become so, and the hybrid hasn't tested any other charge. The valence-band top is the perfect cell's highest level, moved by r²SCAN's step from its k-point to the true top, and the gap of 1.0 eV is DD-RSH-CAM's by our DFT code. These values leave out spin–orbit coupling, which narrows the ground state's gap by 0.21 eV. DD-RSH-CAM's share of exact exchange falls from 100% at short range to 8% at long range, which is the inverse of the crystal's electronic permittivity, and is half way between at 0.4 Å.", "The defect is neutral at every Fermi level, with no level found in the gap. No positive state was found to be stable in the gap. No negative state was found to be stable in the gap.", "Counting from the valence-band top, the study from r²SCAN+rVV10's energies, in HSE06's gap of 0.9 eV, has no level in the gap.", "At a charge of 0, it has 4 Sb at 2.81 Å, where Al had 4 Sb at 2.69 Å."]}, "run_times": {"this_property": ["Our DFT code, r²SCAN DFPT permittivity and Born charges with their ground state (6 atoms, 243 k-points, further k-points of its own for the field's response): 36 s on 16 vCPUs (AMD EPYC).", "Our DFT code, RPA@r²SCAN dielectric matrix at one q-point with its ground state (6 atoms, 9 k-points, 818 empty bands, 150 eV screening cutoff): 41 s on 16 vCPUs (AMD EPYC).", "Our DFT code, DD-RSH-CAM single point (6 atoms, 72 k-points): 29 s on 16 vCPUs (AMD EPYC).", "Our DFT code, r²SCAN single point, 2 runs (6 atoms): 7 s (75 k-points) and 12 s (243 k-points) on 4 vCPUs (AMD EPYC).", "Our DFT code, r²SCAN single point with band energies, 3 runs (6 atoms, 147 k-points): from 7 s (bands at 4 k-points) to 18 s (bands at 65 k-points) on 4 vCPUs (AMD EPYC), summing to 33 s.", "Our DFT code, HSE06 single point (6 atoms, 72 k-points): 26 s on 16 vCPUs (AMD EPYC).", "Our DFT code, r²SCAN DFPT Γ-point phonons, permittivity and Born charges with their ground state (6 atoms, 243 k-points, further k-points of its own for the field's response): 49 s on 16 vCPUs (AMD EPYC).", "pydefect, finite-size charge corrections, 11 runs: 2 to 3 s each on 4 vCPUs (Intel Xeon), summing to 26 s.", "Its runs, timed or not, include those on the perfect crystal, and the semilocal search for the defect's structures."]}}